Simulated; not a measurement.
{"formula": "La3Cu2Ag2", "space_group": "C2/m", "property": "orbital make-up of the electronic states", "method": {"name": "r²SCAN, with Löwdin's projections of the states", "program": "our DFT code", "known_error": "In our tests on 61 crystals, our DFT code and VASP agreed within 0.05 eV on a centre and 1 point on a share nine times in ten, but another choice of orbitals often changes a share by 10 to 60% of itself, and typically moves a centre by 0.1 eV, or by 0.3 for an early metal's d and 0.7 for a metal's p."}, "notes": ["Our DFT code projects the states on free atoms' orbitals, made orthogonal by Löwdin's method, and our own script averages over energy, so counts and shares are approximate.", "A shell's centre is the mean energy of the middle 80% of its filled states, over all its element's atoms, and its marks are the means around their 10% and 90% points. Its count includes its share of the bonds, so a formally empty shell has one too.", "Energies are from the Fermi level, and states are counted down to −12 eV, or −17 for La 5d. A shell may have gaps between its marks, so its centre is a mean and needn't be a level. Weight in a distant band can pull a mark far out, and the centre too.", "Densities of states are of both spins, and are converged to about 5%, except beside narrow peaks and in dips. Those at the Fermi level are averaged over about 0.1 eV, so beside a steep edge they take in its tail.", "The rest of the states lies in shells that aren't named, such as most elements' outer s, or in no orbital, as between the atoms. Most metals' empty p shells aren't projected on, so their neighbours' counts and shares take in part of that weight.", "The d shell of La is wide enough to take in part of the neighbours' states, so its weight in the filled states and at the Fermi level can be too high.", "The f shell of La is empty in the free atom, so its count is mixed in from other states, and its weight in the filled states and at the Fermi level depends much on the projection."], "structure": {"cell": {"a": 11.099, "b": 4.175, "c": 8.111, "beta": 108.74}, "sites": [["La", "2a", 0, 0, 0], ["La", "4i", 0.1824, 0, 0.6646], ["Cu", "4i", 0.3058, 0, 0.0612], ["Ag", "4i", 0.4683, 0, 0.6648]], "relaxed_in": "r²SCAN", "starting_structure": "a calculated one from the Alexandria database"}, "values": {"filled_shells": {"La 5d": {"electrons_per_atom": 2.3, "centre_eV": -1.8, "lower_mark_eV": -4.8, "upper_mark_eV": -0.2}, "La 4f": {"electrons_per_atom": 0.1, "centre_eV": -1.81, "lower_mark_eV": -5.0, "upper_mark_eV": -0.2}, "Cu 3d": {"electrons_per_atom": 9.7, "centre_eV": -3.31, "lower_mark_eV": -4.0, "upper_mark_eV": -2.6}, "Ag 4d": {"electrons_per_atom": 9.7, "centre_eV": -5.27, "lower_mark_eV": -5.6, "upper_mark_eV": -4.7}}, "states_at_the_fermi_level_per_eV_per_atom": 0.65, "mean_states_per_eV_per_atom_in_ranges_from_the_fermi_level": {"−1.5 to 0 eV": 0.57, "−0.3 to 0 eV": 0.7, "0 to 0.3 eV": 0.83, "0 to 1.5 eV": 1.17}, "shares_at_the_fermi_level_percent": {"La 5d": 67, "La 4f": 7, "Cu 3d": 2, "Ag 4d": 2, "the rest": 22}, "states_at_the_fermi_level_per_eV_per_atom_of_its_element": {"La 5d": 1.02, "La 4f": 0.099, "Cu 3d": 0.053, "Ag 4d": 0.037}}, "ground_state": {"method": "r²SCAN", "program": "our DFT code", "energy_above_hull_meV_per_atom": 4, "magnetic_order": "none"}, "notes_on_the_results": {"notes": ["Within 1.5 eV of the Fermi level the density of states, per eV and atom and averaged over about 0.1 eV, is highest (1.44) at +1.30 eV. Within 1.5 eV of the Fermi level it is lowest (0.34) at −1.15 eV."]}, "run_times": {"this_property": ["Our DFT code, r²SCAN single point with density of states (7 atoms, 405 k-points, 2,601-point k-mesh for the density of states): 43 s on 16 vCPUs (AMD EPYC)."]}}